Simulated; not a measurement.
{"formula": "La6MgGe2S14", "space_group": "P3", "property": "orbital make-up of the electronic states", "method": {"name": "r²SCAN, with Löwdin's projections of the states", "program": "our DFT code", "known_error": "In our tests on 61 crystals, our DFT code and VASP agreed within 0.05 eV on a centre and 1 point on a share nine times in ten, but another choice of orbitals often changes a share by 10 to 60% of itself, and typically moves a centre by 0.1 eV, or by 0.3 for an early metal's d and 0.7 for a metal's p."}, "notes": ["Our DFT code projects the states on free atoms' orbitals, made orthogonal by Löwdin's method, and our own script averages over energy, so counts and shares are approximate.", "A shell's centre is the mean energy of the middle 80% of its filled states, over all its element's atoms, and its marks are the means around their 10% and 90% points. Its count includes its share of the bonds, so a formally empty shell has one too.", "Energies are from the valence-band top, and states are counted down to −12 eV, or −17 for La 5d, Ge 4s, Ge 4p and S 3p. A shell may have gaps between its marks, so its centre is a mean and needn't be a level. Weight in a distant band can pull a mark far out, and the centre too.", "The shares of the highest filled and the lowest empty state are means over any states that are degenerate with them. Those within 0.3 eV can differ, since a flatter band nearby can outweigh that state.", "The rest of the states lies in shells that aren't named, such as most elements' outer s, or in no orbital, as between the atoms. Most metals' empty p shells aren't projected on, so their neighbours' counts and shares take in part of that weight.", "The d shell of La is wide enough to take in part of the neighbours' states, so its weight in the filled states can be too high.", "The f shell of La is empty in the free atom, so its count is mixed in from other states, and its weight in the filled states depends much on the projection.", "r²SCAN puts the empty f levels of La too low, so their share of the lowest empty states can be too high.", "The remaining notes are on the crystal's structure and ground state.", "The gap in r²SCAN is typically 20 to 30% too narrow, by our tests."], "structure": {"cell": {"a": 10.406, "c": 5.838}, "sites": [["La", "3d", 0.1244, 0.357, 0], ["La", "3d", 0.3565, 0.2312, 0.4929], ["Mg", "1a", 0, 0, 0.7607], ["Ge", "1b", "1/3", "2/3", 0.4169], ["Ge", "1c", "2/3", "1/3", 0.9077], ["S", "1b", "1/3", "2/3", 0.7895], ["S", "1c", "2/3", "1/3", 0.2812], ["S", "3d", 0.0865, 0.2443, 0.5237], ["S", "3d", 0.1092, 0.5885, 0.2673], ["S", "3d", 0.244, 0.1601, -0.0004], ["S", "3d", 0.5216, 0.1087, 0.7606]], "relaxed_in": "r²SCAN", "starting_structure": "a calculated one from the Alexandria database"}, "values": {"filled_shells": {"La 5d": {"electrons_per_atom": 1.7, "centre_eV": null, "lower_mark_eV": null, "upper_mark_eV": -1.0}, "La 4f": {"electrons_per_atom": 0.2, "centre_eV": -1.38, "lower_mark_eV": -4.0, "upper_mark_eV": -0.5}, "Ge 4s": {"electrons_per_atom": 1.2, "centre_eV": -9.97, "lower_mark_eV": -13.8, "upper_mark_eV": -6.6}, "Ge 4p": {"electrons_per_atom": 2.2, "centre_eV": null, "lower_mark_eV": null, "upper_mark_eV": -2.8}, "S 3p": {"electrons_per_atom": 4.7, "centre_eV": -1.97, "lower_mark_eV": -4.3, "upper_mark_eV": -0.6}}, "shares_within_0.3_eV_of_the_valence_band_top_percent": {"S 3p": 91, "La 4f": 3, "La 5d": 3, "the rest": 3}, "shares_within_0.3_eV_of_the_conduction_band_bottom_percent": {"La 5d": 44, "La 4f": 17, "S 3p": 17, "Ge 4s": 12, "Ge 4p": 1, "the rest": 9}, "shares_of_the_highest_filled_state_percent": {"S 3p": 94, "La 4f": 2, "La 5d": 1, "the rest": 3}, "shares_of_the_lowest_empty_state_percent": {"La 5d": 73, "La 4f": 11, "S 3p": 3, "Ge 4p": 3, "the rest": 10}}, "ground_state": {"method": "r²SCAN", "program": "our DFT code", "energy_above_hull_meV_per_atom": 0, "magnetic_order": "none"}, "notes_on_the_results": {"notes": ["Part of La 5d lies far down, among the s bands, which pull its lower mark down to −11.6 eV, and can pull its centre too, which comes out at −3.33 eV, so neither is given as a value.", "Part of Ge 4p lies far down, among the s bands, which pull its lower mark down to −12.3 eV, and can pull its centre too, which comes out at −6.41 eV, so neither is given as a value."]}, "run_times": {"this_property": ["Our DFT code, r²SCAN single point with density of states (23 atoms, 45 k-points, 360-point k-mesh for the density of states): 72 s on 16 vCPUs (AMD EPYC)."]}}